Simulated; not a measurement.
{"material": "Al0.67Sc0.33N with B on 4.17% of the cation sites, stress-free", "series": ["Wurtzites with 2 B on cation sites, in a cell of 48 formula units, stress-free: the host changes", "Al0.67Sc0.33N with n B on cation sites, in a cell of 48 formula units, stress-free: the number n changes", "Al0.67Sc0.33N with 2 X on cation sites, in a cell of 48 formula units, stress-free: the element X changes"], "method": "Plane-wave PAW DFT in our DFT code, with static nuclei, in a neutral periodic cell of 48 formula units, Al30Sc16B2N48. Structures were searched with the learned potential PET-MAD, which also proposed the steps, and relaxed on r²SCAN+rVV10's forces at the k-point (¼, ¼, ¼). Values in r²SCAN, PBEsol and LDA are each relaxed again in that functional, on its own lattice, and HSE06's are single points on the r²SCAN+rVV10 structures. Energies, gaps and charges are taken on four k-points that include Γ, after a search for lower electronic states, which also tries spin in the main method, and in the others if the gap is narrow. A gap is between the last filled and the first empty level there, a defect's included. The smooth cutoff is centred at 570 eV, or 510 eV in HSE06. The cell's size and c/a are free, and it keeps its hexagonal shape. The cations are in one fixed quasi-random arrangement. Coordinations are Hoppe's effective ones, with their weighted bond lengths. The dopants' and vacancies' sites aren't searched again in the reversed state, so it can differ in energy. Uniform reversal is a climbing elastic band on which the columns of atoms along c are held in step. The atoms are otherwise free. A barrier is its top over the starting state. That top wasn't tested for a second unstable direction, so a lower way may lie beside it. The polarisation is half the charge that a reversal moves along c, by Berry phases. Those phases, and the images' and the reversed state's energies, are at (¼, ¼, ¼). The steepest slope is the field along c at which the band's own path would run downhill throughout. Nothing is relaxed in a field, so it only estimates the intrinsic coercive field. Real films switch by nuclei and moving walls, at lower fields. The free path holds no atoms, and its barrier depends on the cell's size. It was searched with PET-MAD, on which its way between the saddles rests. The other methods have only the saddle that is highest in the main one.", "known_errors": ["The checks against measurements give mean differences, for r²SCAN+rVV10 unless another method is named. Our marks were set beforehand. A value's is in brackets, and changes between compositions or stresses have to be within 50% of their size, with 80% going the right way.", "The polarisation, against the remanent one of AlScN, AlBN, AlYN, AlGdN, GaScN and ZnMgO films: 7% off on 15 values (mark 10%); the changes are 37% off; 6 of 6 go the right way. This met our marks.", "The steepest slope of a uniform reversal's energy against its polarisation, in stress-free cells, against alloy films' coercive fields: 4.0 times as large on 9 values (mark 50%). This missed our marks. In clamped AlScN it's 6 times. Films switch by nuclei and moving walls.", "That slope's relative changes, against those of coercive fields: the changes are 39% off; 12 of 14 go the right way. This met our marks.", "Barriers have no measured values. Other dopants weren't checked, nor the effects of vacancies.", "VASP's r²SCAN+rVV10 differs by 1% on 6 barriers (of 228 meV per formula unit on average).", "In undoped crystals, on 24 barriers (of 409 meV per formula unit on average), the differences from the RPA are 3% for r²SCAN+rVV10, 4% for r²SCAN, 8% for PBEsol, 4% for LDA and 2% for HSE06.", "The free path is searched twice, the second time harder, and the lower sound one is kept. ", "Our DFT code warns that the Berry phases' mesh is coarse, but 2×2×4 k-points changed 7 polarisations by 0.2% at most.", "Another quasi-random arrangement of the dopants changed 12 uniform barriers by 4% on average, and 19 meV per formula unit at most."], "starting_state": {"r²SCAN+rVV10": {"a_A": 3.264, "c_A": 4.919, "c_over_a": 1.507, "mean_u": 0.3979, "least_and_most_buckling_of_a_column_A": [0.27, 0.79], "volume_per_cation_site_A3": 22.68, "by_element": {"Al": {"coordination": 4.0, "bond_A": 1.904, "bader_charge_e": 2.49}, "Sc": {"coordination": 4.0, "bond_A": 2.08, "bader_charge_e": 1.88}, "B": {"coordination": 3.0, "bond_A": 1.528, "bader_charge_e": 2.23}, "N": {"coordination": 3.4, "bond_A": 1.894, "bader_charge_e": -2.28}}}, "gap_eV": {"r²SCAN+rVV10": 3.09, "HSE06": 3.95}}, "uniform_reversal": {"by the layered hexagonal structure": {"motion": "Each buckled layer flattens, and buckles the other way.", "barrier_meV_per_formula_unit": {"r²SCAN+rVV10": 113.1, "r²SCAN": 121.7, "PBEsol": 81.5, "LDA": 75.0, "HSE06": 113.1}, "polarisation_uC_per_cm2": {"r²SCAN+rVV10": 108.6, "r²SCAN": 109.5, "PBEsol": 106.0, "LDA": 106.1}, "steepest_slope_as_a_field_there_and_back_MV_per_cm": {"r²SCAN+rVV10": [16.2, 15.6], "r²SCAN": [17.4, 16.6], "PBEsol": [12.2, 12.5], "LDA": [11.6, 11.6]}, "reversed_state's_energy_meV_per_formula_unit": {"r²SCAN+rVV10": 1.6, "r²SCAN": 1.4, "PBEsol": 2.3, "LDA": 2.7}, "r²SCAN+rVV10": {"anions'_mean_travel_against_the_cations_A": 1.013, "effective_charge_of_an_anion_over_that_travel_e": -3.03, "images": {"charge_switched_uC_per_cm2": [0.0, 7.5, 17.0, 30.1, 51.6, 81.5, 121.7, 146.5, 169.4, 186.8, 200.0, 209.8, 217.1], "energy_meV_per_formula_unit": [0.0, 6.8, 26.7, 55.1, 85.3, 105.4, 112.7, 107.5, 87.2, 55.6, 26.6, 8.1, 1.6], "largest_force_left_eV_per_A": 0.08}}, "top": {"r²SCAN+rVV10": {"a_A": 3.398, "c_A": 4.346, "c_over_a": 1.279, "mean_u": 0.5122, "least_and_most_buckling_of_a_column_A": [-0.09, -0.03], "volume_per_cation_site_A3": 21.73, "by_element": {"Al": {"coordination": 4.3, "bond_A": 1.958, "bader_charge_e": 2.51}, "Sc": {"coordination": 4.7, "bond_A": 2.104, "bader_charge_e": 1.88}, "B": {"coordination": 2.5, "bond_A": 1.5, "bader_charge_e": 2.17}, "N": {"coordination": 4.0, "bond_A": 1.953, "bader_charge_e": -2.29}}}, "gap_eV": {"r²SCAN+rVV10": 2.06, "HSE06": 2.88}}}}, "lowest_free_path_found": {"search": "PET-MAD relaxed 10 paths, towards 1 reversed state. The one that was kept, by its r²SCAN+rVV10 top, began as the route by the layered hexagonal structure, taken by single columns. It has 21 high summits in PET-MAD, of which r²SCAN+rVV10 refined 1.", "barrier_meV_per_formula_unit": {"r²SCAN+rVV10": 50.4, "r²SCAN": 46.8, "PBEsol": 49.6, "LDA": 52.4, "HSE06": 45.4}, "r²SCAN+rVV10": {"barrier_eV_per_cell": 2.42, "barrier_over_the_lowest_uniform_one": 0.45, "columns_at_the_top": {"under a fifth of the way": 9, "on their way": 1, "over four fifths of the way": 14}}, "top": {"r²SCAN+rVV10": {"a_A": 3.269, "c_A": 4.986, "c_over_a": 1.525, "mean_u": 0.524, "least_and_most_buckling_of_a_column_A": [-0.85, 0.63], "volume_per_cation_site_A3": 23.07, "by_element": {"Al": {"coordination": 3.9, "bond_A": 1.895, "bader_charge_e": 2.49}, "Sc": {"coordination": 4.1, "bond_A": 2.091, "bader_charge_e": 1.89}, "B": {"coordination": 3.0, "bond_A": 1.514, "bader_charge_e": 2.25}, "N": {"coordination": 3.4, "bond_A": 1.889, "bader_charge_e": -2.28}}}, "gap_eV": {"r²SCAN+rVV10": 2.85, "HSE06": 3.68}}}, "changes": {"from": "AlN with Sc on 33.3% of the cation sites, stress-free", "the barrier to uniform reversal by the layered hexagonal structure, in meV per formula unit": {"r²SCAN+rVV10": 31.3, "r²SCAN": 30.5, "PBEsol": 28.8, "LDA": 29.0, "HSE06": 32.8, "methods_agree_on_the_sign": "yes"}, "the barrier on the lowest free path found, in meV per formula unit": {"r²SCAN+rVV10": -9.6, "r²SCAN": -11.3, "HSE06": -11.5, "methods_agree_on_the_sign": "yes"}, "the polarisation that reverses by the layered hexagonal structure, in μC/cm²": {"r²SCAN+rVV10": -1.9, "r²SCAN": -1.8, "PBEsol": -2.4, "LDA": -2.5, "methods_agree_on_the_sign": "yes"}}, "r²SCAN+rVV10_structure_at_the_top_by_the_layered_hexagonal_structure": {"cell_A": [[10.194, 0.0, 0.0], [0.0, 11.771, 0.0], [0.0, 0.0, 8.692]], "fractional_positions": {"Al": "0.0010 0.0129 0.9678; 0.1606 0.2510 0.9707; 0.9978 0.1648 0.2232; 0.9993 0.0085 0.4742; 0.1576 0.2502 0.4696; 0.9928 0.1757 0.7185; 0.1508 0.4098 0.7149; 0.1673 0.9284 0.2225; 0.9846 0.5010 0.4882; 0.9976 0.6809 0.7242; 0.1628 0.9249 0.7194; 0.3309 0.1704 0.2232; 0.4997 0.4126 0.2252; 0.5069 0.2487 0.4683; 0.3321 0.4959 0.9671; 0.5092 0.7425 0.9609; 0.5091 0.9176 0.2241; 0.5133 0.7501 0.4813; 0.5130 0.9138 0.7190; 0.8344 0.2536 0.9672; 0.6737 0.1626 0.2290; 0.6749 0.9985 0.4698; 0.8336 0.2502 0.4722; 0.6751 0.1699 0.7144; 0.6695 0.4958 0.9701; 0.8486 0.9213 0.2310; 0.6736 0.4959 0.4759; 0.8400 0.7489 0.4822; 0.6818 0.6625 0.7171; 0.8388 0.9234 0.7119", "Sc": "0.1565 0.4199 0.2219; 0.9867 0.4957 0.9515; 0.1630 0.7571 0.9819; 0.1562 0.7535 0.4622; 0.3379 0.9982 0.9726; 0.5065 0.2512 0.9803; 0.3406 0.0003 0.4717; 0.3308 0.1717 0.7203; 0.5121 0.4163 0.7225; 0.3443 0.6699 0.2216; 0.3312 0.4932 0.4765; 0.3338 0.6707 0.7224; 0.6767 0.9997 0.9735; 0.8265 0.4119 0.2307; 0.8353 0.7556 0.9639; 0.6720 0.6634 0.2271", "B": "0.9470 0.6485 0.2148; 0.8354 0.4124 0.7092", "N": "0.0049 0.0068 0.2321; 0.1605 0.2416 0.2298; 0.9950 0.1695 0.4826; 0.1432 0.4136 0.4776; 0.9954 0.0096 0.7236; 0.1523 0.2524 0.7245; 0.9961 0.1742 0.9722; 0.1671 0.4130 0.9727; 0.9843 0.5375 0.2355; 0.1803 0.7702 0.2250; 0.9882 0.6578 0.5144; 0.1569 0.9307 0.4810; 0.9718 0.4715 0.7191; 0.1601 0.7643 0.7262; 0.9982 0.6649 0.9460; 0.1559 0.9334 0.9743; 0.3426 0.0039 0.2271; 0.5054 0.2466 0.2339; 0.3324 0.1822 0.4705; 0.5138 0.4109 0.4764; 0.3410 0.9914 0.7251; 0.5144 0.2441 0.7240; 0.3229 0.1752 0.9833; 0.5019 0.4265 0.9778; 0.3377 0.4877 0.2250; 0.5132 0.7614 0.2335; 0.3467 0.6706 0.4783; 0.5197 0.9113 0.4825; 0.3171 0.4896 0.7280; 0.5211 0.7491 0.7231; 0.3464 0.6603 0.9744; 0.5095 0.9010 0.9740; 0.6736 0.9984 0.2355; 0.8356 0.2364 0.2356; 0.6707 0.1640 0.4772; 0.8311 0.4122 0.4691; 0.6778 0.0036 0.7187; 0.8305 0.2709 0.7209; 0.6823 0.1704 0.9791; 0.8190 0.4082 0.9877; 0.6531 0.4943 0.2340; 0.8653 0.7430 0.2363; 0.6769 0.6624 0.4849; 0.8406 0.9152 0.4665; 0.7051 0.4910 0.7223; 0.8307 0.7631 0.7210; 0.6657 0.6558 0.9697; 0.8529 0.9248 0.9891"}}, "run_times": ["one route's r²SCAN+rVV10 relaxations and elastic bands in our DFT code, with starts and steps from PET-MAD (96 atoms): 941 s on 8 vCPUs (AMD EPYC).", "a search for paths with PET-MAD, and its r²SCAN+rVV10 saddles in our DFT code, 2 runs (96 atoms): 2,667 to 3,722 s each on 16 vCPUs (AMD EPYC).", "r²SCAN+rVV10 single points in our DFT code, with a search for lower electronic states and Bader charges (96 atoms): 460 s on 16 vCPUs (AMD EPYC).", "the phases, bands and saddle relaxed again in r²SCAN, in our DFT code, with steps from PET-MAD (96 atoms): 579 s on 8 vCPUs (AMD EPYC).", "r²SCAN single points in our DFT code, with a search for lower electronic states (96 atoms): 194 s on 16 vCPUs (AMD EPYC).", "the phases, bands and saddle relaxed again in PBEsol, in our DFT code, with steps from PET-MAD (96 atoms): 711 s on 8 vCPUs (AMD EPYC).", "PBEsol single points in our DFT code, with a search for lower electronic states (96 atoms): 51 s on 16 vCPUs (AMD EPYC).", "the phases, bands and saddle relaxed again in LDA, in our DFT code, with steps from PET-MAD (96 atoms): 581 s on 8 vCPUs (AMD EPYC).", "LDA single points in our DFT code, with a search for lower electronic states (96 atoms): 44 s on 16 vCPUs (AMD EPYC).", "HSE06 single points in our DFT code, with a search for lower electronic states (96 atoms): 47 s on one H200.", "r²SCAN+rVV10 single points in our DFT code, with a search for lower electronic states and Berry phases (96 atoms): 324 s on 16 vCPUs (AMD EPYC).", "r²SCAN single points in our DFT code, with a search for lower electronic states and Berry phases (96 atoms): 261 s on 16 vCPUs (AMD EPYC).", "PBEsol single points in our DFT code, with a search for lower electronic states and Berry phases (96 atoms): 86 s on 16 vCPUs (Intel Xeon).", "LDA single points in our DFT code, with a search for lower electronic states and Berry phases (96 atoms): 77 s on 16 vCPUs (AMD EPYC)."]}